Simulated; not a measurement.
{"formula": "Ti4GeSi7", "space_group": "P-1", "property": "phonon-limited electrical resistivity", "method": {"name": "Harmonic phonons and their coupling to the electrons by linear response in PBEsol, without spin–orbit coupling, and then the Boltzmann equation, whose result our own script scales to the converged plasma energy", "program": "dft", "known_error": "In our tests on 16 compounds, which were without spin–orbit coupling, it gave 0.45 to 1.6 times the measured resistivities, and typically 0.75 times."}, "notes": ["The resistivity is the ordered model's. Scattering by disorder is left out, and can far outweigh the phonons', so the disordered alloy's may be many times higher.", "The mesh of phonons stands for a supercell 11 Å wide. The electrons' smearing of 0.4 eV, with which the phonons were calculated, can hide a weak charge-density wave. For the sums over the Fermi surface, the phonons and their coupling were interpolated onto a much denser mesh.", "The resistivity that is given without an axis is the inverse of the conductivity's mean over directions, the mean free path is a mean too, and the plasma energy a root mean square.", "In our tests on 19 superconductors, which were without spin–orbit coupling, λ in PBEsol missed the value inferred from experiment by a factor of 1.4 on average.", "It's in PBEsol since the DFT code's linear response in r²SCAN, as we've set it up, could have outlasted the time that we give a run."], "caution": "Some of these results are doubtful; see the notes after them.", "structure": {"cell": {"a": 7.152, "b": 7.91, "c": 7.931, "alpha": 89.77, "beta": 63.2, "gamma": 63.12}, "sites": [["Ti", "2i", 0.0044, 0.2903, 0.4467], ["Ti", "2i", 0.2472, 0.7085, 0.0511], ["Ti", "2i", 0.2579, 0.29, 0.9482], ["Ti", "2i", 0.4922, 0.7085, 0.553], ["Ge", "2i", 0.0746, 0.3806, 0.7202], ["Si", "2i", 0.062, 0.9993, 0.6249], ["Si", "2i", 0.175, 0.6223, 0.7817], ["Si", "2i", 0.1875, -0.0003, 0.8752], ["Si", "2i", 0.3129, 0.9994, 0.1247], ["Si", "2i", 0.3279, 0.3776, 0.2205], ["Si", "2i", 0.4295, 0.6127, 0.2782], ["Si", "2i", 0.4366, 0.0002, 0.3748]], "relaxed_in": "r²SCAN", "starting_structure": "an ordered model of a disordered alloy, made by putting other elements into a structure from the Materials Project or the Crystallography Open Database and relaxing it with the learned potential PET-OMat"}, "values": {"resistivity_300K_microohm_cm": 19, "principal_resistivity_300K_microohm_cm": [15, 15, 39], "directions_of_principal_resistivity": ["at 46° to a", "at 19° to c", "at 30° to b"], "resistivity_rise_300K_percent_per_K": 0.43, "resistivity_77K_microohm_cm": 1.3, "resistivity_of_8nm_wire_along_best_of_three_axes_300K_microohm_cm": 36, "current_weighted_mean_free_path_300K_nm": 13, "drude_lifetime_300K_fs": 27, "electronic_thermal_conductivity_by_wiedemann_franz_300K_W_per_m_K": 39, "plasma_energy_eV": 3.1, "principal_plasma_energy_eV": [2.2, 3.4, 3.5], "directions_of_principal_plasma_energy": ["at 30° to b", "at 25° to c", "at 2° to a"], "root_mean_square_fermi_speed_1e6_m_per_s": 0.44, "states_of_both_spins_at_fermi_level_per_eV_per_atom": 0.26, "electron_phonon_coupling_lambda": 0.2, "transport_electron_phonon_coupling": 0.19, "phonon_energy_below_which_half_of_the_transport_coupling_lies_meV": 35, "phonon_energy_below_which_half_of_the_resistivity_at_77K_lies_meV": 23}, "ground_state": {"method": "r²SCAN", "program": "dft", "energy_above_hull_meV_per_atom": 21, "magnetic_order": "none"}, "notes_on_the_results": {"notes": ["The values aren't for the structure given, but for the one to which it relaxes again in PBEsol, where its volume is 1.9% smaller.", "In μΩ cm, the resistivity is 1207 times the transport coupling, λ_tr, over the square of the plasma energy in eV, times 0.86 for how fully 300 K excites the phonons, and times 0.93 for the rest: the current favours the states that scatter least, and the bands change within kT of the Fermi level. The rise with temperature and the value at 77 K are by Ziman's formula, which at 77 K lay 10 to 80% above the full Boltzmann equation in our tests.", "The wire is a square one along a, the best of three directions at right angles, whose walls scatter every electron diffusely. Wires in other directions may differ: in our two tests on cubic metals, they gave up to 7% more in NiAl, and about twice as much in ReO₃.", "The mean free path isn't scaled to the converged plasma energy, and its convergence with the mesh for the Fermi surface wasn't checked. With an eighth of the points on the mesh for the Fermi surface, the resistivity comes out within 1%, and the wire's differs by under 1%. The full mesh's density of states is within 3% of the converged one. The phonons' own mesh wasn't refined. At q = (0, 0, 0.5), q = (0, 0.5, 0), q = (0, 0.5, −0.5), q = (0.5, 0, 0.5), q = (0.5, 0.5, 0) and q = (0.5, 0.5, 0.5) in the reciprocal axes of the cell that is given, where a distortion would double the primitive cell, the phonons are merely interpolated, so an instability there could be missed."]}, "run_times": {"this_property": ["PBEsol single point (24 atoms, 36 k-points): 16 s on 4 vCPUs (AMD EPYC).", "PBEsol single point (24 atoms, 294 k-points): 25 s on 16 vCPUs (AMD EPYC).", "PBEsol relaxation (24 atoms, 150 k-points, 6 steps): 30 s on 16 vCPUs (AMD EPYC).", "PBEsol DFPT electron–phonon coupling with its ground state, Boltzmann resistivity and Eliashberg equations (24 atoms, 108 k-points, 4-point q-mesh, 2,048-point fine k- and q-mesh): 3.6 h on 60 vCPUs (Intel Xeon).", "Together these used 217 vCPU-hours."]}}